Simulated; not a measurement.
{"material": "amorphous Ti₄₈Ni₃₇Zr₁₅", "family": "amorphous metals", "design": {"base": "Ti", "second": "Zr", "second_percent": 15, "third": "Ni", "third_percent": 37, "fourth": null, "fourth_percent": 0}, "nominal_atomic_percent": {"Ni": 37.0, "Ti": 48.0, "Zr": 15.0}, "method": "One cell of this glass, which learned potentials quenched from the melt and DFT then relaxed. One cell's values scatter about the glass's. So fast a quench leaves more disorder than a real glass has, and the composition may really crystallise or unmix. VASP then calculated the cells in r²SCAN at one k-point, without spin. A cell counts as relaxed if no force is over 0.15 eV/Å. For the moduli, our DFT code relaxed the atoms of this cell further, to a tolerance of 0.01 eV/Å, in r²SCAN at one k-point, at VASP's volume and with spin treated as in VASP. Atoms moved by up to 0.30 Å, so the moduli are of a slightly different structure from the other values'. Our DFT code then relaxed the atoms again under each of six strains, at ±1%. A cell gives no moduli if an atom then moves by over 0.15 Å. One k-point is coarse for a metal, so a finer mesh could move the moduli either way. The moduli are Voigt's averages, an upper bound. Neighbours are counted within the mean of their solid-angle shells, and their means are over the atoms. The mean bond length averages each kind of bond's median. The formation energy is from the elements' crystals and molecules, whose runs had their own cutoff and k-meshes, with no correction.", "check_against_measurements": {"summary": "Against measurements on amorphous metals, this method's mean error, and its root-mean-square error in a change, were: density 3% high and 9% (31 cases); Young's modulus 9% low and 17% (58 cases, and 2 with no value). Over amorphous materials of all sorts, they were 1% high and 2% for 50 bond lengths, and 1% high and 13% for 53 coordination numbers. No formation energy or thermal conductivity was compared. Magnetisations were compared almost only for alloys rich in Fe, Co and Ni. The spins start parallel, so a dilute alloy can keep a moment here and really be no ferromagnet, as Co₄₅Y₅₅ did, with 0.12 T. Moduli for which DFT relaxed the atoms under strain, as here, weren't compared with measurements. In those that were, a learned potential proposed how the atoms shift, which relaxes them less fully, and so gives stiffer values. So this record's method is probably further below measured moduli, on average, than that comparison shows.", "properties": {"density": {"bar": "missed, with an error in a change of 9%, against a bar of 5.5% and 80% for predicting no change", "least_change_taken_as_resolved": "10%"}, "Young's modulus": {"bar": "unchecked", "least_change_taken_as_resolved": "22%"}}}, "atoms_in_the_cell": {"Ni": 37, "Ti": 48, "Zr": 15}, "density_g_per_cm3": 6.304, "youngs_modulus_gpa": 85.395, "mean_coordination": 12.46, "mean_bond_length_angstrom": 2.806, "formation_energy_ev_per_atom": -0.209, "bulk_modulus_gpa": 136.032, "shear_modulus_gpa": 30.599, "failures": [], "structure_from_the_learned_potential": {"cubic_cell_side_angstrom": 11.573, "positions_angstrom": {"Ni": [[0.156, 4.361, 9.067], [9.441, 8.107, 11.151], [9.167, 3.469, 8.661], [10.301, 5.076, 2.593], [1.213, 2.955, 10.997], [0.695, 9.095, 2.738], [2.021, 6.355, 0.063], [0.729, 8.975, 7.186], [9.914, 1.213, 2.757], [4.114, 10.595, 4.834], [1.536, 0.442, 10.235], [1.266, 10.415, 0.658], [4.828, 1.437, 7.983], [8.482, 11.445, 8.301], [7.127, 7.141, 1.783], [8.066, 9.72, 2.723], [10.914, 6.127, 6.965], [3.356, 7.437, 10.071], [5.165, 7.55, 0.403], [8.968, 10.799, 10.783], [1.929, 2.805, 5.726], [3.045, 8.256, 3.825], [8.537, 1.585, 10.472], [1.835, 5.036, 7.092], [7.147, 3.124, 5.363], [10.482, 10.526, 3.999], [6.14, 7.923, 7.613], [9.46, 1.849, 6.573], [4.593, 2.044, 1.69], [10.205, 3.464, 10.796], [8.231, 9.445, 6.385], [10.112, 8.311, 7.906], [8.783, 5.564, 0.516], [6.444, 10.114, 4.646], [6.642, 1.94, 0.463], [9.183, 6.065, 4.718], [3.934, 6.029, 5.47]], "Ti": [[4.815, 5.47, 10.508], [1.444, 10.183, 5.053], [5.505, 1.229, 5.223], [11.44, 5.071, 4.859], [2.76, 1.489, 3.74], [4.497, 10.678, 0.325], [10.318, 10.652, 6.808], [10.225, 9.972, 1.437], [2.449, 4.672, 4.382], [2.018, 2.271, 8.579], [6.748, 5.268, 8.267], [4.858, 6.458, 3.017], [3.763, 11.434, 9.203], [4.994, 8.257, 5.429], [1.232, 11.285, 7.722], [8.04, 9.118, 9.05], [4.114, 6.61, 7.897], [1.798, 7.194, 5.821], [2.402, 1.252, 0.88], [9.609, 7.364, 2.08], [7.271, 9.287, 0.328], [3.147, 0.639, 6.393], [7.499, 3.871, 10.489], [5.697, 0.077, 2.7], [6.335, 5.562, 5.637], [8.89, 4.49, 6.578], [11.471, 3.393, 6.916], [3.002, 10.537, 2.651], [3.03, 8.234, 1.169], [5.411, 9.024, 2.568], [7.111, 6.779, 10.604], [7.14, 2.327, 2.978], [7.75, 5.103, 3.135], [0.076, 1.125, 5.242], [11.494, 5.123, 0.263], [6.575, 11.55, 10.159], [7.539, 7.893, 4.25], [9.018, 3.232, 1.299], [2.275, 9.552, 10.165], [8.184, 0.303, 1.316], [3.238, 9.308, 7.416], [8.307, 7.104, 6.908], [2.477, 4.731, 9.646], [0.294, 8.03, 0.265], [0.557, 0.135, 2.723], [6.12, 4.547, 1.104], [9.519, 3.04, 4.256], [5.23, 8.97, 9.738]], "Zr": [[8.349, 0.187, 4.784], [4.529, 2.532, 10.481], [1.101, 6.575, 2.766], [11.007, 1.074, 0.217], [3.035, 4.314, 1.206], [6.008, 10.649, 7.256], [9.594, 5.95, 9.434], [10.674, 1.397, 8.884], [7.205, 2.094, 7.876], [11.053, 9.943, 9.75], [0.487, 3.081, 2.601], [0.948, 7.075, 8.909], [4.232, 3.724, 7.08], [10.627, 8.183, 5.027], [4.87, 3.672, 3.723]]}}, "structure_relaxed_by_dft": {"cubic_cell_side_angstrom": 11.542, "positions_angstrom": {"Ni": [[0.134, 4.41, 9.044], [9.51, 8.05, 11.077], [9.114, 3.477, 8.685], [10.239, 5.076, 2.572], [1.171, 2.955, 10.94], [0.735, 9.134, 2.748], [2.239, 6.324, 0.23], [0.743, 8.934, 7.194], [9.736, 1.111, 2.762], [4.148, 10.478, 4.9], [1.471, 0.427, 10.189], [1.29, 10.385, 0.619], [4.762, 1.319, 7.909], [8.479, 11.384, 8.271], [7.019, 6.974, 1.708], [8.243, 10.003, 2.864], [10.89, 6.191, 6.855], [3.293, 7.396, 10.055], [4.961, 7.254, 0.463], [8.947, 10.7, 10.741], [1.998, 2.868, 5.7], [3.088, 8.259, 3.922], [8.512, 1.565, 10.421], [1.861, 5.077, 7.109], [7.137, 3.147, 5.415], [10.427, 10.575, 4.1], [6.052, 7.863, 7.708], [9.441, 1.964, 6.584], [4.542, 1.904, 1.742], [10.201, 3.45, 10.807], [8.25, 9.432, 6.304], [10.042, 8.297, 7.825], [8.745, 5.501, 0.498], [6.47, 10.084, 4.629], [6.575, 1.898, 0.485], [9.17, 6.085, 4.693], [3.937, 6.049, 5.566]], "Ti": [[4.817, 5.282, 10.395], [1.401, 10.182, 5.042], [5.446, 1.22, 5.249], [11.371, 5.066, 4.774], [2.755, 1.544, 3.678], [4.553, 10.8, 0.378], [10.33, 10.631, 6.786], [10.308, 9.948, 1.454], [2.472, 4.754, 4.358], [2.006, 2.295, 8.556], [6.722, 5.272, 8.18], [4.65, 6.41, 2.901], [3.754, 11.384, 9.28], [5.124, 8.19, 5.411], [1.268, 11.278, 7.69], [8.013, 9.017, 9.024], [4.027, 6.636, 7.937], [1.758, 7.199, 5.812], [2.346, 1.207, 0.846], [9.615, 7.309, 1.966], [7.415, 9.097, 0.452], [3.075, 0.673, 6.278], [7.432, 3.836, 10.449], [5.774, 0.047, 2.77], [6.316, 5.49, 5.506], [8.92, 4.518, 6.586], [11.54, 3.453, 6.887], [3.09, 10.538, 2.764], [2.963, 8.46, 1.077], [5.381, 8.949, 2.451], [7.009, 6.709, 10.587], [7.166, 2.31, 3.053], [7.768, 5.094, 3.095], [0.082, 1.169, 5.262], [11.464, 5.175, 0.221], [6.565, 11.446, 10.101], [7.578, 7.969, 4.012], [9.012, 3.205, 1.299], [2.241, 9.502, 9.995], [8.087, 0.261, 1.164], [3.258, 9.271, 7.312], [8.182, 7.129, 6.75], [2.435, 4.748, 9.687], [0.388, 7.957, 0.211], [0.532, 0.179, 2.729], [6.076, 4.438, 1.103], [9.52, 3.041, 4.244], [5.178, 8.93, 9.835]], "Zr": [[8.252, 0.307, 5.0], [4.471, 2.421, 10.441], [1.153, 6.614, 2.737], [10.945, 1.069, 0.222], [3.068, 4.228, 1.228], [6.045, 10.582, 7.245], [9.505, 5.968, 9.381], [10.65, 1.421, 8.813], [7.132, 2.068, 7.882], [11.031, 9.926, 9.731], [0.494, 3.066, 2.592], [0.867, 7.068, 8.902], [4.206, 3.739, 7.174], [10.571, 8.204, 4.954], [4.863, 3.663, 3.667]]}}, "run_times": ["tight r²SCAN relaxation in our DFT code, 6 runs (100 atoms): 38 to 96 s each on 16 vCPUs (AMD EPYC).", "r²SCAN relaxations in our DFT code at a strain of each sign, 32 runs (100 atoms): 73 to 294 s each on 16 vCPUs (AMD EPYC, Intel Xeon)."]}